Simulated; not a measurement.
{"formula": "TlCdAsCl6", "space_group": "P312", "property": "relaxed structure and formation energy", "method": {"name": "r²SCAN+rVV10", "program": "our DFT code"}, "notes": ["A learned potential took the relaxation's first steps, and DFT finished it. No distortion of lower symmetry was looked for, except any that an order of spins or orbitals brings, so the crystal may be unstable against one.", "The values with spin–orbit coupling rest on a further run, with no atom moved. All the others leave it out. In our tests on six compounds, our DFT code and VASP differed by 0.01 eV per atom on average in the coupling's effect on the formation energy.", "The hull is built from a list of measured and predicted phases of these elements, in the same method. Most of those were relaxed by a learned potential and then loosely by DFT, which in a few left the potential's cell as it was.", "Without spin–orbit coupling, which lowers free atoms of Tl, Pb, Bi and Po, the cohesive energy is too high.", "The formation energy is relative to hcp Tl, hcp Cd, grey As and Cl₂ molecules.", "Our list of phases has no other structure of this formula, so none was compared.", "Without spin–orbit coupling, the gap in r²SCAN+rVV10 of a halide of Tl or Pb is typically about 10% too narrow.", "With spin–orbit coupling a gap in r²SCAN+rVV10 is usually too narrow, so it needn't be nearer the real one than the gap without."], "values": {"formation_energy_eV_per_atom": -1.09, "energy_above_hull_meV_per_atom": 79, "cohesive_energy_eV_per_atom": 2.71, "band_gap_eV": 3.07, "gap_is_direct": false, "least_direct_gap_eV": 3.37, "density_g_per_cm3": 3.84, "volume_Å3_per_atom": 29.03, "magnetic_order": "none", "formation_energy_with_spin_orbit_eV_per_atom": -1.068, "band_gap_with_spin_orbit_eV": 2.95, "least_direct_gap_with_spin_orbit_eV": 3.3, "dimensions_of_bonding": 3, "is_polar": false, "nearest_neighbours_Å": {"As–Cl": 2.51, "Cd–Cl": 2.63, "Tl–Cl": 3.14}, "neighbours": {"Tl": "6 Cl at 3.14 Å [TlCl₆ octahedron, angles 86 to 96°]", "Cd": "6 Cl at 2.63 Å [CdCl₆ octahedron, angles 81 to 97°]", "As": "6 Cl at 2.51 Å [AsCl₆ octahedron, angles 86 to 97°]", "Cl": "1 As at 2.51 Å, 1 Cd at 2.63 Å (As–Cl–Cd 97°) and 1 Tl at 3.14 Å"}, "lowest_mixture_of_other_formulas": [{"formula": "TlCdCl3", "space_group": "Pnma", "share_of_atoms": 0.556, "formation_energy_eV_per_atom": -1.38, "structure_is_from": "the Materials Project"}, {"formula": "AsCl3", "space_group": "P2_12_12_1", "share_of_atoms": 0.444, "formation_energy_eV_per_atom": -0.905, "structure_is_from": "the Materials Project"}], "energy_above_that_mixture_meV_per_atom": 79}, "structure": {"cell": {"a": 6.649, "c": 6.823}, "sites": [["Tl", "1a", 0, 0, 0], ["Cd", "1d", "1/3", "2/3", 0.5], ["As", "1f", "2/3", "1/3", 0.5], ["Cl", "6l", 0.3775, 0.0136, 0.7156]], "relaxed_in": "r²SCAN+rVV10", "before_relaxation": {"source": "a calculated one from the Alexandria database", "space_group": "P312", "cell": {"a": 6.767, "c": 7.072}, "sites": [["Tl", "1a", 0, 0, 0], ["Cd", "1d", "1/3", "2/3", 0.5], ["As", "1f", "2/3", "1/3", 0.5], ["Cl", "6l", 0.3779, 0.0154, 0.7081]]}}, "notes_on_the_results": {"notes": ["Through its 6 Cl, Tl shares corners with 6 Cd and 6 As. Through its 6 Cl, Cd shares edges with 3 As, and corners with 6 Tl. Through its 6 Cl, As shares edges with 3 Cd, and corners with 6 Tl.", "No moments survive from a start with parallel spins.", "The band gap is indirect, from Γ to a point near k = (0.32, 0.32, 0.13). The least direct gap lies at Γ. Here k is in the reciprocal axes of the conventional cell."], "on_the_method": {"known_error": "On compounds with a large volume per atom in our tests, it missed measured formation enthalpies by 0.06 eV per atom and volumes by 1.7% on average. Its competing phases and elements may have used any of our builds. Put on one zero, their energies agreed within 0.13 meV per atom in nine of ten, but about one magnetic run in fifty ended in another state."}}, "run_times": {"relaxation_and_ground_state": ["The learned potential PET-MAD, first guess at the structure, which DFT may not use (9 atoms): 10 s on 4 vCPUs (AMD EPYC).", "Our DFT code, r²SCAN+rVV10 single point, 2 runs (9 atoms): 14 s (3×3×3 k-mesh) and 22 s (4×4×4 k-mesh, spin-polarised) on 4 vCPUs (Intel Xeon).", "Our DFT code, r²SCAN+rVV10 relaxation (9 atoms, 4×4×4 k-mesh, 7 steps): 22 s on 4 vCPUs (Intel Xeon).", "Our DFT code, r²SCAN+rVV10 relaxation (9 atoms, 192 k-points, 2 steps): 12 s on 16 vCPUs (Intel Xeon).", "Our DFT code, r²SCAN+rVV10 single point with band energies, 3 runs (9 atoms, 4×4×4 k-mesh): from 16 s (bands at 12 k-points) to 43 s (bands at 55 k-points) on 4 vCPUs (Intel Xeon), summing to 79 s.", "Our DFT code, r²SCAN+rVV10+SOC single point with band energies, 2 runs (9 atoms, 3×3×3 k-mesh): 10 s (bands at 10 k-points) and 10 s (with a search for the band edges over many further k-points) on 16 vCPUs (Intel Xeon).", "Together these used 18 vCPU-minutes."]}}